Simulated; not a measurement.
{"material": "amorphous Ca₀.₆Hf₀.₄O₁.₄ on monolayer MoTe₂", "family": "amorphous insulators on monolayer channels", "design": {"channel": "MoTe2", "host": "Ca", "guest": "Hf", "share": 0.4, "nitrogen": 0}, "what": "one periodic stack of amorphous Ca₀.₆Hf₀.₄O₁.₄ and monolayer MoTe₂, with two interfaces", "formula": "Ca36Hf24Mo12H8O88Te24", "method": "A stack is periodic, with one perfect trigonal prismatic sheet of 12 formula units between the two faces of a film of the insulator. The film was melted and quenched alone by the learned potential PET-MAD, with every mass set to 25 u, and four hydrogens on each face, which extra anions balance (two H₂O in an oxide). Restraints kept it within 21 Å, the anions apart, and each hydrogen on an anion near its face. That potential, with D3's dispersion, laid the sheet on the film and set the stack's height. Then r²SCAN+rVV10 relaxed its atoms for up to about eight steps at Γ, and r²SCAN at one other k-point lined up the sheet and the film's middle by the potentials at their atoms. The insulator's edges are medians over 6 cells of the glass alone, which PET-MAD quenched and r²SCAN relaxed. They are from PBE0 with 1/ε∞ of exact exchange, in one snapshot of PET-MAD's zero-point and 300 K vibrations. The sheet is cut from the 2H crystal, as r²SCAN+rVV10 relaxes that. Its edges are the free sheet's in HSE06, each moved as spin–orbit coupling moves r²SCAN's. The code is our DFT code, but for the crystal, the spin–orbit shifts and the glass's ε∞, which are VASP's.", "check_against_measurements": {"summary": "This method failed its check, against 20 barriers for holes by photoemission on MoS₂ and WS₂ of one or more layers. A change of insulator was 1.31 eV off (root mean square), where 0.5 was allowed and predicting no change gives 1.28. The values were 1.0 eV off, and the worst, one each of TiO₂ and ZnO, 2.5 eV. Three changes of channel on silica were 0.95 eV off, against 0.57. Six conduction edges by internal photoemission were from 0.4 eV too low to 1.4 eV too high. These figures are from before hydrogen was tethered to the anions in the melt. The channel's gap, which the barrier for electrons subtracts, is unchecked, as are the density, the permittivity and the bonds.", "properties": {}}, "caveats": ["The barriers rest on the dipoles of the film's faces, which the potential and the assumed amount of hydrogen set, and the standard errors leave that out. The potential feels no long-range field, and nothing keeps a film unpolarised. So a stack's barriers are for the film's middle, between faces whose own can differ by 2 eV. An insulator that is grown on a sheet may meet it quite differently, and its screening of the sheet's gap isn't included.", "A stack has a gap if r²SCAN gives it over 0.3 eV at its one k-point. The others are averaged in, and the mean is unsound if they are the majority.", "By our own rule, a cell is partly crystallised if its cations' strongest Bragg peak is over half a perfect crystal's. Glassy ones have 0.15 to 0.4 of it, and some lie between.", "The hybrid's gaps of these glasses can miss those of real films by about 2 eV either way. Silica's is 9.9 eV against a measured 8.9 (Afanas'ev and Stesmans, 2000).", "The quick quench leaves defects in some films, such as molecules of water, or silicon with under four anions."], "this_stack": {"electron_barrier_ev": 2.769, "hole_barrier_ev": 1.813, "r2scan_gap_at_one_k_point_ev": 1.507}, "mean_of_all_stacks": {"electron_barrier_ev": 2.956, "hole_barrier_ev": 1.628, "percent_with_a_gap": 100.0}, "partly_crystallised": false, "strongest_bragg_peak_of_the_cations": 0.224, "closest_pair_across_without_hydrogen": {"atoms": "Te–O", "angstrom": 3.03}, "hydrogens_on_no_anion": 0, "oxygens_with_two_or_more_hydrogens": 0, "quench_ps": 14.4, "structure_from_learned_potential": {"lattice_angstrom": [[12.271, 0.0, 0.0], [-6.135, 10.627, 0.0], [0.0, 0.0, 27.219]], "sites_fractional": [["Mo", 0.1373, 0.6432, 0.0698], ["Te", 0.8028, 0.3088, 0.0044], ["Te", 0.8021, 0.3089, 0.1357], ["Mo", 0.303, 0.9751, 0.0697], ["Te", 0.9701, 0.6425, 0.0044], ["Te", 0.9711, 0.6418, 0.1365], ["Mo", 0.1363, 0.1413, 0.0716], ["Te", 0.8021, 0.8077, 0.0073], ["Te", 0.8035, 0.8086, 0.1365], ["Mo", 0.3032, 0.4741, 0.0705], ["Te", 0.9686, 0.1397, 0.0055], ["Te", 0.9699, 0.1428, 0.1372], ["Mo", 0.4703, 0.8085, 0.071], ["Te", 0.1365, 0.474, 0.0043], ["Te", 0.1343, 0.4736, 0.1345], ["Mo", 0.47, 0.3096, 0.0704], ["Te", 0.1361, 0.9757, 0.0042], ["Te", 0.1387, 0.9753, 0.1369], ["Mo", 0.6351, 0.6394, 0.0713], ["Te", 0.3012, 0.3063, 0.005], ["Te", 0.304, 0.3091, 0.1367], ["Mo", 0.8022, 0.976, 0.0718], ["Te", 0.4694, 0.6405, 0.0053], ["Te", 0.4694, 0.6411, 0.1368], ["Mo", 0.6367, 0.1412, 0.0703], ["Te", 0.305, 0.8086, 0.0041], ["Te", 0.3034, 0.81, 0.1358], ["Mo", 0.8028, 0.4764, 0.0703], ["Te", 0.4705, 0.1424, 0.0042], ["Te", 0.4692, 0.1417, 0.1354], ["Mo", 0.9719, 0.8092, 0.0711], ["Te", 0.6354, 0.475, 0.0037], ["Te", 0.6363, 0.4743, 0.1371], ["Mo", 0.9682, 0.3071, 0.07], ["Te", 0.6368, 0.974, 0.0046], ["Te", 0.6355, 0.9756, 0.1373], ["O", 0.9793, 0.1408, 0.5636], ["O", 0.2423, 0.2725, 0.5103], ["O", 0.0437, 0.5738, 0.2594], ["Ca", 0.4199, 0.653, 0.5171], ["O", 0.7139, 0.6586, 0.808], ["Ca", 0.9282, 0.5849, 0.4028], ["O", 0.7742, 0.2298, 0.613], ["O", 0.436, 0.4127, 0.7284], ["O", 0.5445, 0.777, 0.7914], ["Hf", 0.7332, 0.7679, 0.4822], ["O", 0.9322, 0.2879, 0.2542], ["O", 0.152, 0.2085, 0.4114], ["O", 0.121, 0.7688, 0.424], ["O", 0.5685, 0.9547, 0.701], ["O", 0.8689, 0.2629, 0.3516], ["Ca", 0.7834, 0.1083, 0.2929], ["Ca", 0.9881, 0.9778, 0.7245], ["O", 0.8467, 0.9711, 0.3152], ["Hf", 0.236, 0.3697, 0.8652], ["O", 0.9116, 0.7361, 0.7183], ["O", 0.8469, 0.8578, 0.8868], ["O", 0.6398, 0.241, 0.688], ["O", 0.5038, 0.0544, 0.6142], ["O", 0.6499, 0.159, 0.4186], ["O", 0.3104, 0.6482, 0.2274], ["O", 0.5822, 0.6727, 0.6733], ["O", 0.3352, 0.81, 0.8438], ["Ca", 0.3246, 0.0212, 0.5588], ["O", 0.6353, 0.844, 0.5112], ["Hf", 0.0666, 0.3003, 0.6706], ["O", 0.0034, 0.6805, 0.5131], ["Ca", 0.8865, 0.3066, 0.4373], ["O", 0.1323, 0.2036, 0.7187], ["O", 0.7579, 0.4026, 0.4465], ["Ca", 0.6055, 0.4671, 0.4209], ["O", 0.7191, 0.0008, 0.8401], ["O", 0.0478, 0.3629, 0.6041], ["Hf", 0.2324, 0.6655, 0.2889], ["O", 0.6133, 0.1148, 0.313], ["O", 0.899, 0.6396, 0.6228], ["O", 0.8443, 0.6973, 0.4439], ["O", 0.2846, 0.254, 0.8111], ["O", 0.3776, 0.9796, 0.7697], ["Ca", 0.5217, 0.6976, 0.3788], ["Ca", 0.8886, 0.961, 0.5982], ["Ca", 0.3832, 0.9647, 0.6858], ["Ca", 0.8149, 0.3575, 0.7421], ["Ca", 0.2905, 0.1489, 0.4343], ["O", 0.469, 0.7825, 0.5899], ["Hf", 0.1977, 0.3569, 0.5615], ["O", 0.0622, 0.5121, 0.4376], ["Hf", 0.5396, 0.806, 0.6557], ["O", 0.3846, 0.7278, 0.3293], ["Hf", 0.2135, 0.8238, 0.7943], ["Ca", 0.0098, 0.7513, 0.2633], ["O", 0.3537, 0.7316, 0.678], ["O", 0.3076, 0.0042, 0.3859], ["Hf", 0.133, 0.8785, 0.3592], ["O", 0.3749, 0.5071, 0.8077], ["O", 0.8936, 0.4991, 0.8002], ["Ca", 0.9056, 0.1407, 0.8057], ["O", 0.0063, 0.2757, 0.4881], ["Hf", 0.379, 0.6771, 0.8352], ["Ca", 0.9343, 0.4675, 0.6228], ["Ca", 0.0455, 0.108, 0.4875], ["Ca", 0.5024, 0.4139, 0.8381], ["O", 0.223, 0.8978, 0.6264], ["Ca", 0.552, 0.6179, 0.7544], ["O", 0.6413, 0.6091, 0.361], ["O", 0.2009, 0.5019, 0.5253], ["O", 0.2361, 0.533, 0.8765], ["O", 0.8243, 0.4431, 0.3305], ["O", 0.576, 0.3367, 0.3539], ["Ca", 0.412, 0.4656, 0.6489], ["O", 0.1343, 0.5213, 0.3381], ["Ca", 0.7355, 0.6051, 0.6653], ["Hf", 0.0258, 0.8298, 0.4722], ["Ca", 0.4638, 0.3718, 0.5346], ["O", 0.1488, 0.9849, 0.7674], ["Ca", 0.4303, 0.9439, 0.3431], ["O", 0.0247, 0.9322, 0.6484], ["O", 0.6463, 0.33, 0.5484], ["O", 0.8803, 0.9432, 0.7947], ["O", 0.5388, 0.7224, 0.8804], ["Ca", 0.0667, 0.4994, 0.8272], ["O", 0.7121, 0.8384, 0.4188], ["O", 0.6314, 0.583, 0.502], ["O", 0.238, 0.4665, 0.7021], ["O", 0.3746, 0.5788, 0.4346], ["Hf", 0.8599, 0.6389, 0.7817], ["Hf", 0.6118, 0.2257, 0.4827], ["O", 0.5758, 0.4017, 0.6466], ["O", 0.8013, 0.6771, 0.2535], ["O", 0.9337, 0.4368, 0.539], ["O", 0.2096, 0.2934, 0.6301], ["O", 0.1131, 0.3471, 0.8009], ["Ca", 0.3251, 0.9063, 0.4578], ["O", 0.1592, 0.7695, 0.7218], ["O", 0.0857, 0.9578, 0.3062], ["Ca", 0.7993, 0.5316, 0.5187], ["Hf", 0.9675, 0.4265, 0.3056], ["O", 0.3808, 0.3897, 0.8989], ["O", 0.3725, 0.1579, 0.709], ["Ca", 0.2275, 0.1241, 0.6499], ["O", 0.03, 0.7548, 0.8182], ["Hf", 0.0494, 0.7765, 0.6598], ["Hf", 0.6806, 0.2605, 0.3574], ["O", 0.2192, 0.6423, 0.7806], ["O", 0.4487, 0.858, 0.4147], ["O", 0.2628, 0.7406, 0.5133], ["Hf", 0.7315, 0.1092, 0.6742], ["O", 0.7145, 0.489, 0.7358], ["O", 0.9089, 0.1336, 0.6749], ["Hf", 0.1843, 0.6087, 0.7054], ["Hf", 0.5461, 0.3294, 0.7191], ["O", 0.7709, 0.1577, 0.7483], ["Ca", 0.1994, 0.3908, 0.4453], ["Ca", 0.8294, 0.7886, 0.3663], ["Hf", 0.7174, 0.843, 0.8344], ["Hf", 0.2541, 0.356, 0.7567], ["Ca", 0.2648, 0.6631, 0.4037], ["Ca", 0.2769, 0.7517, 0.597], ["O", 0.2528, 0.991, 0.8485], ["O", 0.066, 0.2045, 0.881], ["Ca", 0.6863, 0.5122, 0.3053], ["O", 0.4864, 0.2788, 0.4653], ["Hf", 0.0933, 0.5781, 0.5045], ["Ca", 0.038, 0.9384, 0.8433], ["Ca", 0.6352, 0.9681, 0.4462], ["Ca", 0.0487, 0.0856, 0.3508], ["O", 0.188, 0.9844, 0.4944], ["Ca", 0.5996, 0.9839, 0.5594], ["O", 0.402, 0.2051, 0.5942], ["O", 0.3815, 0.4824, 0.5709], ["O", 0.0339, 0.9349, 0.4081], ["Hf", 0.9016, 0.2508, 0.5505], ["O", 0.1105, 0.6379, 0.6431], ["O", 0.5145, 0.2656, 0.7907], ["O", 0.9621, 0.7146, 0.3421], ["O", 0.7461, 0.1616, 0.5079], ["Ca", 0.5751, 0.9883, 0.7842], ["O", 0.2205, 0.8169, 0.3062], ["O", 0.0055, 0.4234, 0.7001], ["Hf", 0.3258, 0.1156, 0.782], ["Hf", 0.5781, 0.2413, 0.6135], ["O", 0.9059, 0.8831, 0.5131], ["O", 0.7041, 0.9557, 0.628], ["O", 0.4852, 0.0503, 0.506], ["H", 0.9532, 0.3106, 0.2203], ["H", 0.7639, 0.6998, 0.2274], ["H", 0.8777, 0.9412, 0.2888], ["H", 0.2485, 0.5956, 0.2035], ["H", 0.8253, 0.8225, 0.9194], ["H", 0.0371, 0.1695, 0.9133], ["H", 0.5292, 0.6931, 0.9139], ["H", 0.3063, 0.9882, 0.8734]]}, "structure_after_r2scan": {"lattice_angstrom": [[12.271, 0.0, 0.0], [-6.135, 10.627, 0.0], [0.0, 0.0, 27.219]], "sites_fractional": [["Mo", 0.0852, 0.6021, 0.0675], ["Te", 0.7521, 0.2682, 0.002], ["Te", 0.7512, 0.2676, 0.1335], ["Mo", 0.253, 0.937, 0.0669], ["Te", 0.9192, 0.6021, 0.0014], ["Te", 0.9199, 0.6018, 0.1344], ["Mo", 0.0837, 0.0998, 0.0686], ["Te", 0.7511, 0.7674, 0.0039], ["Te", 0.751, 0.7669, 0.1331], ["Mo", 0.2535, 0.4355, 0.0671], ["Te", 0.9178, 0.1002, 0.0023], ["Te", 0.9178, 0.1012, 0.1347], ["Mo", 0.4204, 0.7675, 0.0679], ["Te", 0.0849, 0.4344, 0.0014], ["Te", 0.0859, 0.4348, 0.1324], ["Mo", 0.4202, 0.268, 0.067], ["Te", 0.0852, 0.9355, 0.0014], ["Te", 0.0868, 0.9342, 0.1343], ["Mo", 0.5831, 0.5977, 0.0674], ["Te", 0.2504, 0.2658, 0.0018], ["Te", 0.2534, 0.2687, 0.1334], ["Mo", 0.7509, 0.9364, 0.0683], ["Te", 0.4187, 0.6007, 0.0011], ["Te", 0.4202, 0.6006, 0.1342], ["Mo", 0.5841, 0.0998, 0.0675], ["Te", 0.2535, 0.7685, 0.0014], ["Te", 0.2533, 0.7709, 0.1329], ["Mo", 0.7527, 0.4363, 0.0679], ["Te", 0.4198, 0.102, 0.0005], ["Te", 0.4188, 0.1016, 0.1336], ["Mo", 0.9209, 0.7682, 0.0681], ["Te", 0.5861, 0.434, 0.0006], ["Te", 0.5852, 0.4339, 0.134], ["Mo", 0.9186, 0.2672, 0.0678], ["Te", 0.5853, 0.9342, 0.0011], ["Te", 0.5842, 0.9345, 0.1346], ["O", 0.9572, 0.1269, 0.5616], ["O", 0.2593, 0.2972, 0.5117], ["O", 0.0488, 0.5909, 0.2559], ["Ca", 0.4686, 0.6611, 0.5189], ["O", 0.737, 0.6731, 0.8087], ["Ca", 0.947, 0.6034, 0.4073], ["O", 0.7843, 0.2332, 0.6137], ["O", 0.4476, 0.4163, 0.7313], ["O", 0.5595, 0.7806, 0.7929], ["Hf", 0.7582, 0.7894, 0.4756], ["O", 0.9421, 0.31, 0.2565], ["O", 0.1648, 0.2235, 0.4125], ["O", 0.146, 0.7887, 0.4209], ["O", 0.5784, 0.9556, 0.7035], ["O", 0.8808, 0.2948, 0.3555], ["Ca", 0.805, 0.1347, 0.2983], ["Ca", 0.995, 0.9973, 0.7223], ["O", 0.87, 0.9969, 0.3133], ["Hf", 0.2433, 0.3759, 0.8676], ["O", 0.9252, 0.7281, 0.718], ["O", 0.8629, 0.8699, 0.8886], ["O", 0.6512, 0.2437, 0.6891], ["O", 0.5219, 0.0548, 0.6166], ["O", 0.654, 0.1684, 0.4181], ["O", 0.2863, 0.6235, 0.2238], ["O", 0.5969, 0.676, 0.676], ["O", 0.3614, 0.8229, 0.8425], ["Ca", 0.3329, 0.0022, 0.5579], ["O", 0.662, 0.8634, 0.5099], ["Hf", 0.081, 0.3074, 0.6718], ["O", 0.0009, 0.6838, 0.5018], ["Ca", 0.9084, 0.3284, 0.4418], ["O", 0.1503, 0.2137, 0.7182], ["O", 0.773, 0.4154, 0.4471], ["Ca", 0.621, 0.4847, 0.4243], ["O", 0.7262, 0.0044, 0.8434], ["O", 0.058, 0.3687, 0.6056], ["Hf", 0.2385, 0.677, 0.287], ["O", 0.6289, 0.1354, 0.3129], ["O", 0.9085, 0.6462, 0.6195], ["O", 0.8619, 0.7229, 0.4364], ["O", 0.2915, 0.2578, 0.8135], ["O", 0.3843, 0.9837, 0.7688], ["Ca", 0.5322, 0.7148, 0.3792], ["Ca", 0.8877, 0.9472, 0.594], ["Ca", 0.3912, 0.963, 0.6853], ["Ca", 0.8258, 0.3595, 0.7437], ["Ca", 0.3111, 0.1661, 0.43], ["O", 0.4926, 0.7885, 0.5903], ["Hf", 0.2161, 0.3861, 0.562], ["O", 0.0879, 0.5295, 0.4423], ["Hf", 0.5544, 0.8094, 0.6577], ["O", 0.392, 0.7322, 0.3253], ["Hf", 0.2287, 0.8252, 0.7947], ["Ca", 0.0123, 0.7622, 0.2628], ["O", 0.3658, 0.7298, 0.6779], ["O", 0.3258, 0.0208, 0.3819], ["Hf", 0.1503, 0.891, 0.3558], ["O", 0.3881, 0.5115, 0.8106], ["O", 0.9034, 0.4985, 0.8026], ["Ca", 0.9093, 0.1479, 0.8095], ["O", 0.0466, 0.3129, 0.4985], ["Hf", 0.3951, 0.6824, 0.8367], ["Ca", 0.9442, 0.4725, 0.6253], ["Ca", 0.0673, 0.127, 0.4913], ["Ca", 0.5007, 0.4021, 0.841], ["O", 0.2322, 0.9043, 0.6287], ["Ca", 0.5688, 0.6207, 0.7574], ["O", 0.645, 0.6193, 0.3628], ["O", 0.2332, 0.5528, 0.5395], ["O", 0.251, 0.5432, 0.8789], ["O", 0.816, 0.4568, 0.3249], ["O", 0.5751, 0.3453, 0.3583], ["Ca", 0.423, 0.4699, 0.6517], ["O", 0.1334, 0.5475, 0.3391], ["Ca", 0.7473, 0.6068, 0.6669], ["Hf", 0.0473, 0.8507, 0.468], ["Ca", 0.4629, 0.3602, 0.5387], ["O", 0.1514, 0.9936, 0.7662], ["Ca", 0.4462, 0.9582, 0.3395], ["O", 0.0274, 0.9324, 0.6484], ["O", 0.6572, 0.3362, 0.5507], ["O", 0.8898, 0.9544, 0.7951], ["O", 0.5533, 0.7248, 0.8824], ["Ca", 0.078, 0.507, 0.8305], ["O", 0.7293, 0.861, 0.414], ["O", 0.6457, 0.6093, 0.4988], ["O", 0.2508, 0.4715, 0.7031], ["O", 0.3887, 0.5953, 0.4369], ["Hf", 0.8718, 0.6381, 0.7822], ["Hf", 0.6273, 0.2373, 0.4833], ["O", 0.5811, 0.4007, 0.6479], ["O", 0.8035, 0.7021, 0.2653], ["O", 0.9499, 0.458, 0.5423], ["O", 0.2194, 0.3002, 0.6271], ["O", 0.126, 0.3567, 0.8028], ["Ca", 0.3461, 0.9273, 0.4547], ["O", 0.176, 0.7758, 0.7223], ["O", 0.0902, 0.963, 0.3033], ["Ca", 0.8123, 0.5418, 0.5267], ["Hf", 0.9677, 0.4518, 0.3048], ["O", 0.383, 0.3883, 0.9036], ["O", 0.3809, 0.1614, 0.7078], ["Ca", 0.2374, 0.1239, 0.6463], ["O", 0.0444, 0.7552, 0.8178], ["Hf", 0.0605, 0.7812, 0.6594], ["Hf", 0.6887, 0.2779, 0.3589], ["O", 0.232, 0.6477, 0.7826], ["O", 0.4629, 0.8696, 0.411], ["O", 0.2579, 0.7814, 0.5198], ["Hf", 0.7393, 0.1118, 0.6766], ["O", 0.7235, 0.4897, 0.7379], ["O", 0.9213, 0.1449, 0.6796], ["Hf", 0.1951, 0.6139, 0.7066], ["Hf", 0.5545, 0.3291, 0.7201], ["O", 0.7752, 0.1587, 0.7513], ["Ca", 0.2179, 0.4067, 0.4452], ["Ca", 0.8408, 0.7966, 0.3587], ["Hf", 0.7311, 0.8505, 0.8357], ["Hf", 0.2659, 0.3626, 0.7587], ["Ca", 0.2744, 0.6766, 0.4027], ["Ca", 0.2917, 0.7313, 0.5959], ["O", 0.2596, 0.9916, 0.8474], ["O", 0.0655, 0.2267, 0.8857], ["Ca", 0.6675, 0.5126, 0.3055], ["O", 0.5001, 0.2899, 0.4671], ["Hf", 0.1078, 0.6002, 0.5084], ["Ca", 0.0453, 0.9356, 0.8401], ["Ca", 0.6486, 0.9841, 0.4457], ["Ca", 0.0671, 0.0986, 0.351], ["O", 0.2073, 0.0053, 0.4916], ["Ca", 0.6225, 0.9924, 0.5609], ["O", 0.4099, 0.1951, 0.5931], ["O", 0.4033, 0.4936, 0.573], ["O", 0.056, 0.9516, 0.4045], ["Hf", 0.9136, 0.26, 0.5534], ["O", 0.1205, 0.6428, 0.6445], ["O", 0.5185, 0.2639, 0.7914], ["O", 0.9853, 0.7234, 0.3417], ["O", 0.7717, 0.1858, 0.504], ["Ca", 0.5789, 0.9884, 0.787], ["O", 0.2391, 0.8358, 0.3011], ["O", 0.0185, 0.4301, 0.7019], ["Hf", 0.3292, 0.1164, 0.7802], ["Hf", 0.587, 0.2405, 0.6143], ["O", 0.9287, 0.8987, 0.5095], ["O", 0.72, 0.9596, 0.632], ["O", 0.5093, 0.0588, 0.5062], ["H", 0.9775, 0.3363, 0.2241], ["H", 0.7659, 0.7333, 0.2424], ["H", 0.9058, 0.9702, 0.2875], ["H", 0.2058, 0.5687, 0.2085], ["H", 0.8376, 0.8196, 0.918], ["H", 0.0375, 0.1801, 0.9161], ["H", 0.5421, 0.6853, 0.914], ["H", 0.3166, 0.9935, 0.8722]]}, "definitions": "The barrier for holes is the channel's valence edge less the insulator's, and that for electrons is the insulator's conduction edge less the channel's. By our own rule, the glass's valence edge passes over one filled level for every 20 anions, which in oxides usually puts it 0.2 to 0.7 eV under the highest, and with nitrogen can put it further. Its conduction edge passes over up to as many empty levels that are spread over fewer than ten atoms.", "run_times": ["r²SCAN and HSE06 on the channel in our DFT code, 2 runs (3 to 12 atoms): 17 to 235 s each on 16 vCPUs (AMD EPYC, Intel Xeon).", "melt, quench and vibrations of the glass with PET-MAD, 6 runs (108 atoms): 1,564 to 2,542 s each on 4 vCPUs (AMD EPYC).", "r²SCAN relaxation of the glass in our DFT code, 6 runs (108 atoms): 190 to 633 s each on 16 vCPUs (AMD EPYC, Intel Xeon).", "levels of the glass in our DFT code, once with HSE06 and twice with dielectric-dependent PBE0, 6 runs (108 atoms): 453 to 905 s each on 16 vCPUs (AMD EPYC, Intel Xeon).", "melt and quench of the film with PET-MAD, 16 runs (156 atoms): 2,237 to 2,769 s each on 4 vCPUs (AMD EPYC).", "relaxation of the sheet on the film with PET-MAD and D3, 16 runs (192 atoms): 594 to 1,136 s each on 4 vCPUs (AMD EPYC).", "r²SCAN+rVV10 relaxation of the stack in our DFT code, 16 runs (192 atoms): 153 to 518 s each on 16 vCPUs (AMD EPYC, Intel Xeon)."]}